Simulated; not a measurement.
{"formula": "K2NiF6", "space_group": "Fm-3m", "property": "relaxed structure and formation energy", "method": {"name": "r²SCAN+U (U = 2.4 eV on Ni)", "program": "our DFT code", "known_error": "On oxides and halides with a U in our tests, it missed measured formation enthalpies by 0.03 eV per atom and volumes by 1% on average. Its competing phases and elements may have used one too. Put on one zero, their energies agreed within 0.13 meV per atom in nine of ten, but about one magnetic run in fifty ended in another state."}, "notes": ["A learned potential took the relaxation's first steps, and DFT finished it. No distortion of lower symmetry was looked for, except any that an order of spins or orbitals brings, so the crystal may be unstable against one.", "The hull is built from a list of measured and predicted phases of these elements, in the same method. Most of those were relaxed by a learned potential and then loosely by DFT, which in a few left the potential's cell as it was.", "The energies of the metals with a U, and of O₂, F₂ and Cl₂, each have a shift that is fitted to measured formation enthalpies.", "In our tests on fluorides of Cr and Co, the method favoured the metal's higher valence by about 0.2 eV per metal atom, which bears on the energy above the hull.", "The formation energy is relative to bcc K, Ni's fitted energy and F₂'s fitted energy.", "In a compound of low-spin Fe, Co or Ni without moments, the gap in r²SCAN+U can be too wide as well as too narrow."], "structure": {"cell": {"a": 8.041}, "sites": [["K", "8c", 0.25, 0.25, 0.25], ["Ni", "4a", 0, 0, 0], ["F", "24e", 0.221, 0, 0]], "relaxed_in": "r²SCAN+U (U = 2.4 eV on Ni)", "before_relaxation": {"source": "a calculated one from the Materials Project", "space_group": "Fm-3m", "cell": {"a": 8.003}, "sites": [["K", "8c", 0.25, 0.25, 0.25], ["Ni", "4a", 0, 0, 0], ["F", "24e", 0.2228, 0, 0]]}}, "values": {"formation_energy_eV_per_atom": -2.417, "energy_above_hull_meV_per_atom": 0, "band_gap_eV": 2.93, "gap_is_direct": false, "least_direct_gap_eV": 2.95, "density_g_per_cm3": 3.21, "volume_Å3_per_atom": 14.44, "magnetic_order": "none", "dimensions_of_bonding": 3, "is_polar": false, "nearest_neighbours_Å": {"Ni–F": 1.78, "K–F": 2.85}, "neighbours": {"K": "12 F at 2.85 Å [KF₁₂ cuboctahedron]", "Ni": "6 F at 1.78 Å [NiF₆ octahedron]", "F": "1 Ni at 1.78 Å and 4 K at 2.85 Å"}, "shortest_distances_of_other_pairs_Å": {"K–Ni": 3.48}, "lowest_mixture_of_other_formulas": [{"formula": "K3NiF7", "space_group": "P4/mbm", "share_of_atoms": 0.611, "formation_energy_eV_per_atom": -2.5, "structure_is_by_analogy": true}, {"formula": "KNiF5", "space_group": "P2_1", "share_of_atoms": 0.389, "formation_energy_eV_per_atom": -2.089, "structure_is_from": "our own calculations"}], "energy_above_that_mixture_meV_per_atom": -77}, "measured": ["The measured enthalpy of formation is −2.261 eV per atom, at 298 K, by solution calorimetry, taken here to be of the form with space group Fm-3m (Hopkins and Nelson, Journal of the Chemical Society, Dalton Transactions, 1984).", "A measured enthalpy of formation is usually for about 298 K, and from the elements in their standard states. It includes zero-point motion and the heat that the compound and its elements take up from 0 K, which a calculated formation energy leaves out.", "Measured: formation enthalpy -1963 kJ/mol (at 298 K, by solution calorimetry)."], "repeats": [{"of": "relaxation and ground state", "report": ["VASP relaxed K₂NiF₆ again in r²SCAN+U, from our DFT code's structure but with its own starting spins, with VASP's own PAW files. Our DFT code's values are in brackets.", "It has space group Fm-3m, with a = 8.041 Å (8.041 Å), and no atom shifted by more than 0.002 Å within the cell.", "Formation energy: −2.426 eV per atom (−2.417).", "Volume: 14.44 Å³ per atom (14.44).", "Gap: 2.95 eV (2.93).", "VASP's U acts within its atomic spheres, on other orbitals than our DFT code's, so the codes differ more than they would without a U. VASP's fitted energies for Ni and F were matched to our DFT code's results, so the formation energies agree partly by construction."], "run_times": {"this_calculation": ["The learned potential PET-OMat, finite-difference Hessian to precondition DFT's relaxation (9 atoms): 8 s on 4 vCPUs (AMD EPYC)."]}}], "notes_on_the_results": {"notes": ["Another structure of this formula, one built by analogy with a form of K₂MnF₆, in space group P6_3mc, lies 5 meV per atom above the crystal, which counts as a tie, and its volume is about 3% smaller.", "The relaxed crystal is itself among the listed phases, one from the Materials Project, and the Materials Project or the COD lists a sample in its space group.", "No moments survive from a start with parallel spins.", "Occupations of the d shells' natural orbitals, out of 1 for each spin, with U = 2.4 eV on Ni: Ni, 1.00 × 3, 0.47 × 2 in both spins.", "The band gap is indirect, from Γ to X. The least direct gap lies at X."]}, "run_times": {"relaxation_and_ground_state": ["Our DFT code, r²SCAN+U single point, 3 runs (9 atoms): from 7 s (7×7×7 k-mesh) to 8 s (4×4×4 k-mesh, spin-polarised) on 4 vCPUs (AMD EPYC), summing to 23 s.", "Our DFT code, r²SCAN+U relaxation (9 atoms, 4×4×4 k-mesh, 6 steps): 8 s on 4 vCPUs (AMD EPYC).", "Our DFT code, r²SCAN+U single point with band energies, 2 runs (9 atoms, 7×7×7 k-mesh): 7 s (bands at 6 k-points) and 9 s (bands at 33 k-points) on 4 vCPUs (AMD EPYC).", "Together these used 3.1 vCPU-minutes."]}}